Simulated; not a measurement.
{"material": "NbIr₃ on ZnSe(001)", "family": "metallic compounds on III–V and II–VI semiconductors", "design": {"semiconductor": "ZnSe", "face": "(001)", "contact": "NbIr3"}, "name": "NbIr₃ on ZnSe(001)", "semiconductor": "ZnSe", "semiconductor_face": "(001)", "contact": "NbIr3", "contact_structure": "relaxed from COD 1538111", "contact_space_group": "Pm-3m", "spin": "none, so any magnetic order is left out", "terminating_element": null, "segregated_element": null, "method": "Periodic cells of alternating semiconductor and contact, each with two interfaces and its own orientation of the contact, which takes the strain. The learned potential PET-MAD chose each cell's endings and arrangement. Our DFT code then relaxed all but the semiconductor's middle in r²SCAN (PAW, 480 eV). A barrier joins r²SCAN's Fermi level to the bulk's HSE06 band edges through the electrostatic potential in that middle, with spin–orbit coupling in the valence edge. It and the interface energy are means of the cell's two interfaces. The interface energy is against the bulk semiconductor and the strained contact, whose strain energy is the learned potential's, at the chemical potentials given, which are in the middle of any range that is left free, and against the pure element for any added atoms. That with no reservoir has each cell at the potentials that favour it least, of those that the two crystals allow. A relaxation has settled once its forces are under 0.12 eV/Å and the next step promises under 0.03 eV, or once they are under 0.35 eV/Å and two steps have gained under 0.03 eV.", "check_against_measurements": {"summary": "This method failed its comparison with measurements on such contacts. Against 47 published barriers of cleanly laid contacts on III–V crystals, nearly all pure metals and two on an antimony-covered face, it was 0.30 eV off (root mean square), and 0.19 eV too low on average. The difference between two contacts on one crystal was 0.22 eV off, which is worse than the 0.17 eV of predicting none, though the difference between two semiconductors under one metal did beat that. These compounds, the ordered alloys and interface energies are unchecked. So these values are this method's, and aren't known to be a real contact's.", "properties": {}}, "notes": ["every interface is clean and at 0 K; the search lets the outer 3 to 4 Å of each crystal mix, which for a reactive metal can take up most or all of the contact, as that may be only 11 Å thick", "the search is short and can miss the lowest arrangement, and the barriers have no image lowering or band bending", "the k-mesh is shifted to leave out the zone's centre, so states at a band's very edge aren't sampled; a negative barrier means that the Fermi level lies in the band, and its size is rough", "VASP supplied the band edges' small steps from the k-mesh to the true extrema, and the spin–orbit shift", "the comparison with measurements above has no II–VI crystal; in a separate one, electron barriers on ZnS, ZnTe and CdTe were nearly 0.4 eV too low"], "caution": "Some of these results are doubtful; see the notes after them.", "electron_barrier_eV": 1.72, "hole_barrier_eV": 0.57, "hse06_band_gap_eV": 2.29, "interface_energy_J_per_m2": 1.64, "interface_energy_with_no_reservoir_J_per_m2": 2.37, "values_are": "means over the cells", "cells_without_a_result": 0, "barrier_standard_error_eV": 0.18, "barrier_standard_error_is": "from the difference between a cell's two interfaces", "chemical_potentials_against_the_elements_eV": {"Zn": -0.85, "Se": -0.85, "Nb": -1.35, "Ir": -0.45}, "cells": [{"contact_face": "(100)", "contact_strains_percent": [2.8, 2.8], "area_angstrom2": 64.2, "formula": "Ir43Nb12Se36Zn30", "electron_barrier_eV": 1.5, "hole_barrier_eV": 0.79, "interface_energy_J_per_m2": 1.35, "rough_electron_barriers_at_the_semiconductors_upper_and_lower_faces_from_the_field_in_its_middle_eV": [1.91, 1.09], "k_mesh": [4, 4, 1], "largest_force_eV_per_angstrom": 0.115, "relaxation_settled": true, "thickest_mixed_layer_angstrom": 0.0, "contact_atoms": 55, "contact_atoms_over_3.6_angstrom_from_the_semiconductors": 29, "structure_from_the_learned_potential": {"lattice_angstrom": [[8.015, 0.0, 0.0], [0.0, 8.015, 0.0], [-0.009, -3.841, 36.854]], "species": ["Ir", "Ir", "Ir", "Ir", "Nb", "Nb", "Nb", "Nb", "Ir", "Ir", "Ir", "Ir", "Ir", "Ir", "Ir", "Ir", "Se", "Se", "Se", "Se", "Zn", "Zn", "Zn", "Se", "Se", "Se", "Se", "Zn", "Zn", "Zn", "Zn", "Se", "Se", "Se", "Se", "Zn", "Zn", "Zn", "Zn", "Se", "Se", "Se", "Se", "Zn", "Zn", "Zn", "Zn", "Se", "Se", "Se", "Se", "Zn", "Zn", "Zn", "Zn", "Se", "Se", "Se", "Se", "Zn", "Zn", "Zn", "Zn", "Se", "Se", "Se", "Se", "Zn", "Zn", "Zn", "Zn", "Se", "Se", "Se", "Se", "Zn", "Zn", "Se", "Se", "Se", "Se", "Zn", "Ir", "Ir", "Ir", "Ir", "Ir", "Ir", "Ir", "Nb", "Nb", "Nb", "Nb", "Ir", "Ir", "Ir", "Ir", "Ir", "Ir", "Ir", "Ir", "Ir", "Ir", "Ir", "Ir", "Nb", "Nb", "Nb", "Nb", "Ir", "Ir", "Ir", "Ir", "Ir", "Ir", "Ir", "Ir", "Ir", "Ir", "Ir", "Ir"], "cartesian_positions_angstrom": [[0.027, 1.82, -14.554], [3.995, 1.82, -14.554], [4.004, 5.858, -14.557], [0.017, 5.857, -14.558], [6.017, 7.84, -14.553], [2.011, 3.836, -14.55], [6.012, 3.857, -14.544], [2.006, 7.839, -14.51], [6.018, 1.839, -12.752], [6.018, 5.848, -12.716], [0.005, 3.852, -12.71], [4.015, 3.852, -12.709], [2.011, 1.839, -12.674], [2.011, 5.822, -12.682], [4.021, 7.84, -12.654], [8.014, 7.84, -12.652], [7.931, 5.77, -11.1], [4.097, 5.77, -11.099], [7.944, 1.924, -11.095], [4.089, 1.924, -11.095], [2.01, 7.71, -10.94], [2.003, 2.181, -9.299], [6.012, 1.984, -9.128], [6.013, 7.764, -8.586], [2.007, -0.044, -8.536], [2.004, 4.322, -8.505], [6.011, 4.189, -8.518], [-0.002, 4.031, -7.105], [4.01, 4.032, -7.105], [4.113, 7.984, -7.086], [7.914, 7.984, -7.086], [4.003, 6.014, -5.65], [4.002, 1.997, -5.698], [0.004, 6.014, -5.65], [0.005, 1.997, -5.698], [6.011, 2.004, -4.25], [6.011, 6.011, -4.25], [2.004, 2.004, -4.25], [2.004, 6.011, -4.25], [6.011, 4.007, -2.834], [6.011, 8.014, -2.834], [2.004, 4.007, -2.834], [2.004, 8.014, -2.834], [0.0, 8.014, -1.417], [0.0, 4.007, -1.417], [4.007, 8.014, -1.417], [4.007, 4.007, -1.417], [0.0, 2.004, 0.0], [0.0, 6.011, 0.0], [4.007, 2.004, 0.0], [4.007, 6.011, 0.0], [2.004, 6.011, 1.417], [2.004, 2.004, 1.417], [6.011, 6.011, 1.417], [6.011, 2.004, 1.417], [2.004, 8.014, 2.834], [2.004, 4.007, 2.834], [6.011, 8.014, 2.834], [6.011, 4.007, 2.834], [4.007, 4.007, 4.25], [4.007, 8.014, 4.25], [0.0, 4.007, 4.25], [0.0, 0.0, 4.25], [4.005, 6.006, 5.656], [4.004, 2.008, 5.655], [-0.003, 6.016, 5.656], [-0.002, 1.997, 5.657], [6.007, 2.007, 7.104], [2.001, 6.01, 7.104], [6.009, 6.008, 7.107], [2.003, 2.004, 7.107], [2.202, -0.001, 8.531], [5.802, 0.0, 8.529], [6.21, 4.006, 8.529], [1.794, 4.008, 8.527], [4.001, 4.012, 9.16], [8.008, 0.006, 9.179], [-0.003, 5.954, 11.124], [0.0, 2.053, 11.124], [4.004, 6.012, 11.13], [4.006, 1.992, 11.13], [0.004, -0.003, 12.714], [4.006, 4.005, 12.742], [6.011, 2.013, 12.744], [2.005, 2.015, 12.744], [2.004, 5.99, 12.745], [6.009, 5.989, 12.746], [4.009, -0.002, 12.748], [0.0, 4.004, 12.762], [6.006, 4.004, 14.576], [2.005, 4.004, 14.577], [5.95, -0.002, 14.613], [2.063, -0.003, 14.614], [4.007, 1.991, 14.616], [4.006, 6.015, 14.617], [-0.0, 6.009, 14.617], [0.0, 1.998, 14.618], [2.005, 1.993, 16.553], [2.005, 6.016, 16.554], [6.007, 1.994, 16.554], [6.008, 6.015, 16.552], [4.005, -0.001, 16.541], [4.006, 4.005, 16.55], [-0.002, -0.002, 16.539], [-0.003, 4.005, 16.542], [1.984, 0.0, 18.463], [2.007, 4.008, 18.448], [6.025, -0.001, 18.462], [6.001, 4.01, 18.454], [4.005, 1.996, 18.46], [4.007, 6.01, 18.458], [-0.003, 2.008, 18.451], [-0.004, 5.999, 18.45], [2.002, 2.008, 20.353], [2.002, 6.003, 20.354], [6.01, 2.004, 20.354], [6.01, 6.009, 20.36], [4.004, 0.0, 20.354], [4.0, 4.008, 20.355], [-0.002, 0.0, 20.355], [0.002, 4.008, 20.353]]}, "structure_relaxed_in_r2scan": {"lattice_angstrom": [[8.015, 0.0, 0.0], [0.0, 8.015, 0.0], [-0.01, -3.84, 36.822]], "species": ["Ir", "Ir", "Ir", "Ir", "Nb", "Nb", "Nb", "Nb", "Ir", "Ir", "Ir", "Ir", "Ir", "Ir", "Ir", "Ir", "Se", "Se", "Se", "Se", "Zn", "Zn", "Zn", "Se", "Se", "Se", "Se", "Zn", "Zn", "Zn", "Zn", "Se", "Se", "Se", "Se", "Zn", "Zn", "Zn", "Zn", "Se", "Se", "Se", "Se", "Zn", "Zn", "Zn", "Zn", "Se", "Se", "Se", "Se", "Zn", "Zn", "Zn", "Zn", "Se", "Se", "Se", "Se", "Zn", "Zn", "Zn", "Zn", "Se", "Se", "Se", "Se", "Zn", "Zn", "Zn", "Zn", "Se", "Se", "Se", "Se", "Zn", "Zn", "Se", "Se", "Se", "Se", "Zn", "Ir", "Ir", "Ir", "Ir", "Ir", "Ir", "Ir", "Nb", "Nb", "Nb", "Nb", "Ir", "Ir", "Ir", "Ir", "Ir", "Ir", "Ir", "Ir", "Ir", "Ir", "Ir", "Ir", "Nb", "Nb", "Nb", "Nb", "Ir", "Ir", "Ir", "Ir", "Ir", "Ir", "Ir", "Ir", "Ir", "Ir", "Ir", "Ir"], "cartesian_positions_angstrom": [[0.018, 1.823, -14.576], [4.006, 1.82, -14.576], [4.007, 5.853, -14.582], [0.017, 5.852, -14.583], [6.021, 7.841, -14.534], [2.015, 3.832, -14.533], [6.016, 3.845, -14.527], [2.009, 7.845, -14.518], [6.018, 1.84, -12.751], [6.019, 5.848, -12.737], [0.006, 3.844, -12.737], [4.017, 3.844, -12.735], [2.011, 1.829, -12.693], [2.011, 5.836, -12.708], [4.005, 7.841, -12.689], [8.032, 7.841, -12.689], [7.937, 5.763, -11.147], [4.1, 5.761, -11.147], [7.958, 1.916, -11.146], [4.079, 1.916, -11.147], [2.012, 7.714, -10.944], [2.006, 2.174, -9.19], [6.015, 1.979, -9.092], [6.014, 7.75, -8.596], [2.008, -0.07, -8.537], [2.007, 4.336, -8.501], [6.014, 4.196, -8.532], [-0.005, 4.035, -7.097], [4.018, 4.035, -7.097], [4.135, 7.985, -7.07], [7.893, 7.985, -7.07], [4.005, 6.015, -5.65], [4.004, 2.0, -5.703], [0.003, 6.015, -5.65], [0.004, 2.0, -5.703], [6.011, 2.004, -4.25], [6.011, 6.011, -4.25], [2.004, 2.004, -4.25], [2.004, 6.011, -4.25], [6.011, 4.007, -2.834], [6.011, 8.014, -2.834], [2.004, 4.007, -2.834], [2.004, 8.014, -2.834], [0.0, 8.014, -1.417], [0.0, 4.007, -1.417], [4.007, 8.014, -1.417], [4.007, 4.007, -1.417], [0.0, 2.004, 0.0], [0.0, 6.011, 0.0], [4.007, 2.004, 0.0], [4.007, 6.011, 0.0], [2.004, 6.011, 1.417], [2.004, 2.004, 1.417], [6.011, 6.011, 1.417], [6.011, 2.004, 1.417], [2.004, 8.014, 2.834], [2.004, 4.007, 2.834], [6.011, 8.014, 2.834], [6.011, 4.007, 2.834], [4.007, 4.007, 4.25], [4.007, 8.014, 4.25], [0.0, 4.007, 4.25], [0.0, 0.0, 4.25], [4.006, 6.003, 5.656], [4.006, 2.011, 5.657], [-0.002, 6.018, 5.663], [-0.001, 1.996, 5.663], [6.003, 2.011, 7.089], [2.009, 6.003, 7.089], [6.002, 6.002, 7.09], [2.008, 2.011, 7.09], [2.233, -0.001, 8.536], [5.777, 0.0, 8.535], [6.226, 4.007, 8.539], [1.783, 4.007, 8.537], [4.004, 4.008, 9.068], [8.012, -0.01, 8.91], [-0.001, 5.913, 11.196], [-0.002, 2.102, 11.198], [4.006, 6.007, 11.221], [4.005, 2.001, 11.222], [-0.003, -0.002, 12.733], [4.005, 4.006, 12.798], [6.017, 2.016, 12.782], [1.994, 2.015, 12.782], [1.994, 5.995, 12.784], [6.016, 5.995, 12.783], [4.004, -0.002, 12.774], [-0.003, 4.006, 12.798], [6.018, 4.006, 14.576], [1.993, 4.007, 14.576], [5.939, -0.002, 14.616], [2.071, -0.002, 14.615], [4.006, 2.003, 14.65], [4.006, 6.009, 14.65], [-0.002, 6.016, 14.668], [-0.002, 1.998, 14.668], [2.003, 2.004, 16.551], [2.003, 6.008, 16.552], [6.007, 2.004, 16.553], [6.008, 6.009, 16.553], [4.005, -0.002, 16.541], [4.005, 4.005, 16.562], [-0.003, -0.001, 16.533], [-0.002, 4.005, 16.562], [1.981, -0.001, 18.452], [2.011, 4.004, 18.448], [6.03, -0.002, 18.454], [6.0, 4.006, 18.452], [4.004, 2.003, 18.444], [4.004, 6.005, 18.445], [-0.001, 1.999, 18.437], [-0.001, 6.009, 18.436], [2.002, 2.002, 20.333], [2.002, 6.011, 20.339], [6.008, 2.005, 20.333], [6.009, 6.008, 20.34], [4.004, -0.001, 20.347], [4.008, 4.004, 20.348], [-0.001, 0.0, 20.343], [-0.004, 4.005, 20.345]]}}, {"contact_face": "(111)", "contact_strains_percent": [2.8, -1.1], "area_angstrom2": 80.3, "formula": "Ir53Nb18Se45Zn39", "electron_barrier_eV": 1.75, "hole_barrier_eV": 0.54, "interface_energy_J_per_m2": 1.81, "rough_electron_barriers_at_the_semiconductors_upper_and_lower_faces_from_the_field_in_its_middle_eV": [1.44, 2.07], "k_mesh": [6, 2, 1], "largest_force_eV_per_angstrom": 0.074, "relaxation_settled": true, "thickest_mixed_layer_angstrom": 0.1, "contact_atoms": 71, "contact_atoms_over_3.6_angstrom_from_the_semiconductors": 45, "structure_from_the_learned_potential": {"lattice_angstrom": [[4.007, 4.007, 0.0], [-12.022, 8.015, 0.0], [-5.259, 4.476, 37.445]], "species": ["Nb", "Nb", "Nb", "Ir", "Ir", "Ir", "Ir", "Ir", "Ir", "Ir", "Ir", "Ir", "Ir", "Ir", "Ir", "Ir", "Zn", "Ir", "Nb", "Ir", "Ir", "Ir", "Nb", "Nb", "Se", "Se", "Se", "Se", "Se", "Zn", "Zn", "Zn", "Zn", "Se", "Se", "Se", "Se", "Se", "Zn", "Zn", "Zn", "Zn", "Zn", "Se", "Se", "Se", "Se", "Se", "Zn", "Zn", "Zn", "Zn", "Zn", "Se", "Se", "Se", "Se", "Se", "Zn", "Zn", "Zn", "Zn", "Zn", "Se", "Se", "Se", "Se", "Se", "Zn", "Zn", "Zn", "Zn", "Zn", "Se", "Se", "Se", "Se", "Se", "Zn", "Zn", "Zn", "Zn", "Zn", "Se", "Se", "Se", "Se", "Se", "Zn", "Zn", "Zn", "Zn", "Zn", "Se", "Se", "Se", "Se", "Se", "Zn", "Zn", "Zn", "Zn", "Se", "Se", "Se", "Se", "Se", "Nb", "Nb", "Ir", "Ir", "Ir", "Ir", "Nb", "Ir", "Ir", "Ir", "Ir", "Ir", "Ir", "Ir", "Ir", "Ir", "Ir", "Ir", "Ir", "Ir", "Ir", "Nb", "Nb", "Nb", "Nb", "Nb", "Nb", "Ir", "Ir", "Ir", "Ir", "Ir", "Ir", "Ir", "Ir", "Ir", "Nb", "Nb", "Nb", "Ir", "Ir", "Ir", "Ir", "Ir", "Ir", "Ir", "Ir", "Ir"], "cartesian_positions_angstrom": [[1.203, 3.345, -15.36], [-4.12, 4.679, -15.303], [-5.482, 9.99, -15.265], [-8.139, 10.67, -15.325], [-10.177, 8.654, -15.326], [0.541, 6.014, -15.35], [-1.456, 4.001, -15.36], [-0.78, 1.3, -15.328], [-2.105, 6.681, -15.346], [-7.486, 8.003, -15.286], [-4.788, 7.317, -15.282], [-6.795, 5.332, -15.257], [-0.297, 2.865, -13.204], [-2.944, 3.507, -13.181], [1.698, 4.854, -13.185], [-9.09, 7.519, -13.144], [-9.64, 10.17, -13.126], [-7.038, 9.463, -13.103], [-1.039, 5.486, -13.192], [-5.636, 4.205, -13.094], [-3.593, 6.226, -13.084], [-4.366, 8.873, -13.078], [-6.362, 6.859, -12.99], [-11.71, 8.227, -12.985], [0.522, 5.985, -11.234], [-4.949, 5.64, -11.143], [-8.16, 6.484, -11.107], [-7.976, 10.535, -11.029], [0.181, 1.94, -10.977], [-2.317, 6.91, -10.811], [-6.035, 8.814, -10.699], [-9.893, 10.005, -9.464], [-1.745, 2.041, -9.399], [-2.094, 7.956, -8.663], [-6.025, 7.837, -8.552], [-1.977, 4.208, -8.555], [-9.991, 7.885, -8.464], [2.034, 4.017, -8.202], [-4.045, 4.007, -7.26], [-4.029, 7.986, -7.199], [-7.981, 7.989, -7.126], [-0.14, 4.079, -6.987], [-11.862, 8.014, -6.951], [-0.001, 2.041, -5.618], [-8.003, 5.969, -5.684], [-8.002, 9.976, -5.631], [-0.007, 6.098, -5.654], [-4.03, 5.983, -5.71], [-6.011, 10.018, -4.25], [-2.004, 6.011, -4.25], [-6.011, 6.011, -4.25], [2.004, 2.004, -4.25], [-2.004, 2.004, -4.25], [-10.018, 8.014, -2.834], [-2.004, 8.014, -2.834], [-6.011, 8.014, -2.834], [2.004, 4.007, -2.834], [-2.004, 4.007, -2.834], [-4.007, 8.014, -1.417], [0.0, 4.007, -1.417], [-4.007, 4.007, -1.417], [-8.014, 8.014, -1.417], [0.0, 0.0, -1.417], [-8.014, 6.011, 0.0], [0.0, 6.011, 0.0], [-4.007, 6.011, 0.0], [-8.014, 10.018, 0.0], [0.0, 2.004, 0.0], [-2.004, 6.011, 1.417], [2.004, 2.004, 1.417], [-2.004, 2.004, 1.417], [-6.011, 6.011, 1.417], [-6.011, 10.018, 1.417], [-2.004, 8.014, 2.834], [2.004, 4.007, 2.834], [-2.004, 4.007, 2.834], [-6.011, 8.014, 2.834], [-10.018, 8.014, 2.834], [0.0, 4.007, 4.25], [-8.014, 8.014, 4.25], [0.0, 0.0, 4.25], [-4.007, 4.007, 4.25], [-4.007, 8.014, 4.25], [0.016, 6.004, 5.606], [-8.009, 10.006, 5.697], [0.036, 2.004, 5.651], [-4.061, 6.03, 5.661], [-8.084, 6.008, 5.707], [-1.991, 5.979, 7.006], [-1.988, 2.049, 7.039], [-6.089, 5.858, 7.083], [1.998, 2.055, 7.148], [-6.071, 10.037, 7.218], [-5.731, 3.919, 8.442], [2.175, 4.088, 8.476], [-2.175, 4.026, 8.446], [-9.833, 8.043, 8.54], [-6.055, 7.969, 8.663], [-0.008, 4.101, 9.244], [-3.806, 7.597, 9.41], [-10.392, 8.129, 10.803], [-6.605, 8.477, 10.984], [-3.635, 5.686, 11.08], [-0.278, 2.142, 11.161], [-8.904, 10.617, 11.149], [-0.076, 6.054, 11.179], [-7.674, 5.415, 11.264], [-1.864, 5.663, 12.981], [3.494, 4.321, 13.052], [1.481, 2.374, 13.066], [-5.231, 8.976, 13.156], [-7.862, 9.619, 13.143], [-9.9, 7.638, 13.187], [-7.234, 6.976, 13.279], [-3.878, 3.63, 13.196], [-2.56, 8.318, 13.227], [0.816, 5.012, 13.231], [-4.596, 6.278, 13.248], [-1.206, 3.041, 13.246], [1.96, 3.821, 15.334], [-1.421, 7.146, 15.34], [-7.448, 11.161, 15.349], [-0.061, 1.841, 15.365], [-6.106, 5.83, 15.392], [-3.424, 5.169, 15.374], [-8.767, 6.482, 15.399], [-0.746, 4.517, 15.377], [-6.756, 8.518, 15.413], [-9.447, 9.162, 15.292], [-4.089, 7.829, 15.353], [-2.761, 2.496, 15.374], [-4.942, 4.705, 17.629], [0.381, 3.384, 17.633], [-6.313, 10.066, 17.648], [-7.635, 5.377, 17.645], [-2.282, 4.051, 17.642], [-8.977, 10.716, 17.621], [-5.638, 7.377, 17.629], [-0.291, 6.048, 17.661], [-10.984, 8.714, 17.609], [-2.943, 6.719, 17.624], [-1.623, 1.362, 17.628], [-8.312, 8.045, 17.622], [-1.838, 5.582, 19.88], [3.495, 4.248, 19.846], [-7.17, 6.919, 19.819], [-4.504, 6.253, 19.848], [0.838, 4.904, 19.892], [-9.847, 7.59, 19.86], [-2.49, 8.259, 19.861], [-1.155, 2.906, 19.885], [-7.846, 9.594, 19.851], [-3.838, 3.593, 19.887], [1.495, 2.24, 19.878], [-5.166, 8.924, 19.87]]}, "structure_relaxed_in_r2scan": {"lattice_angstrom": [[4.007, 4.007, 0.0], [-12.022, 8.015, 0.0], [-5.241, 4.467, 37.425]], "species": ["Nb", "Nb", "Nb", "Ir", "Ir", "Ir", "Ir", "Ir", "Ir", "Ir", "Ir", "Ir", "Ir", "Ir", "Ir", "Ir", "Zn", "Ir", "Nb", "Ir", "Ir", "Ir", "Nb", "Nb", "Se", "Se", "Se", "Se", "Se", "Zn", "Zn", "Zn", "Zn", "Se", "Se", "Se", "Se", "Se", "Zn", "Zn", "Zn", "Zn", "Zn", "Se", "Se", "Se", "Se", "Se", "Zn", "Zn", "Zn", "Zn", "Zn", "Se", "Se", "Se", "Se", "Se", "Zn", "Zn", "Zn", "Zn", "Zn", "Se", "Se", "Se", "Se", "Se", "Zn", "Zn", "Zn", "Zn", "Zn", "Se", "Se", "Se", "Se", "Se", "Zn", "Zn", "Zn", "Zn", "Zn", "Se", "Se", "Se", "Se", "Se", "Zn", "Zn", "Zn", "Zn", "Zn", "Se", "Se", "Se", "Se", "Se", "Zn", "Zn", "Zn", "Zn", "Se", "Se", "Se", "Se", "Se", "Nb", "Nb", "Ir", "Ir", "Ir", "Ir", "Nb", "Ir", "Ir", "Ir", "Ir", "Ir", "Ir", "Ir", "Ir", "Ir", "Ir", "Ir", "Ir", "Ir", "Ir", "Nb", "Nb", "Nb", "Nb", "Nb", "Nb", "Ir", "Ir", "Ir", "Ir", "Ir", "Ir", "Ir", "Ir", "Ir", "Nb", "Nb", "Nb", "Ir", "Ir", "Ir", "Ir", "Ir", "Ir", "Ir", "Ir", "Ir"], "cartesian_positions_angstrom": [[1.216, 3.355, -15.332], [-4.105, 4.68, -15.235], [-5.497, 9.984, -15.215], [-8.139, 10.686, -15.326], [-10.167, 8.656, -15.337], [0.549, 6.007, -15.344], [-1.454, 3.996, -15.342], [-0.768, 1.288, -15.341], [-2.102, 6.676, -15.321], [-7.491, 8.012, -15.296], [-4.804, 7.325, -15.288], [-6.79, 5.346, -15.263], [-0.271, 2.841, -13.208], [-2.927, 3.494, -13.14], [1.721, 4.872, -13.168], [-9.088, 7.534, -13.153], [-9.639, 10.145, -13.102], [-7.046, 9.447, -13.077], [-1.032, 5.459, -13.173], [-5.624, 4.214, -13.082], [-3.595, 6.216, -13.073], [-4.357, 8.892, -13.082], [-6.375, 6.834, -12.964], [-11.685, 8.208, -12.954], [0.528, 5.954, -11.215], [-4.949, 5.649, -11.136], [-8.187, 6.494, -11.118], [-7.99, 10.567, -11.018], [0.159, 1.94, -10.964], [-2.25, 6.86, -10.805], [-6.012, 8.739, -10.742], [-9.912, 10.01, -9.46], [-1.734, 2.048, -9.362], [-2.087, 7.938, -8.669], [-6.03, 7.845, -8.561], [-1.996, 4.234, -8.572], [-10.004, 7.884, -8.468], [2.017, 4.018, -8.189], [-4.043, 4.022, -7.239], [-4.035, 7.999, -7.19], [-7.991, 7.989, -7.117], [-0.171, 4.087, -6.985], [-11.868, 8.016, -6.94], [-0.004, 2.048, -5.622], [-8.004, 5.973, -5.686], [-8.001, 9.974, -5.633], [-0.009, 6.103, -5.655], [-4.028, 5.996, -5.71], [-6.011, 10.018, -4.25], [-2.004, 6.011, -4.25], [-6.011, 6.011, -4.25], [2.004, 2.004, -4.25], [-2.004, 2.004, -4.25], [-10.018, 8.014, -2.834], [-2.004, 8.014, -2.834], [-6.011, 8.014, -2.834], [2.004, 4.007, -2.834], [-2.004, 4.007, -2.834], [-4.007, 8.014, -1.417], [0.0, 4.007, -1.417], [-4.007, 4.007, -1.417], [-8.014, 8.014, -1.417], [0.0, 0.0, -1.417], [-8.014, 6.011, 0.0], [0.0, 6.011, 0.0], [-4.007, 6.011, 0.0], [-8.014, 10.018, 0.0], [0.0, 2.004, 0.0], [-2.004, 6.011, 1.417], [2.004, 2.004, 1.417], [-2.004, 2.004, 1.417], [-6.011, 6.011, 1.417], [-6.011, 10.018, 1.417], [-2.004, 8.014, 2.834], [2.004, 4.007, 2.834], [-2.004, 4.007, 2.834], [-6.011, 8.014, 2.834], [-10.018, 8.014, 2.834], [0.0, 4.007, 4.25], [-8.014, 8.014, 4.25], [0.0, 0.0, 4.25], [-4.007, 4.007, 4.25], [-4.007, 8.014, 4.25], [-0.002, 6.004, 5.617], [-8.021, 10.009, 5.686], [0.032, 2.002, 5.657], [-4.04, 6.03, 5.67], [-8.087, 6.003, 5.723], [-1.99, 5.948, 7.031], [-2.002, 2.026, 7.014], [-6.056, 5.809, 7.028], [2.001, 2.043, 7.139], [-6.109, 10.074, 7.199], [-5.726, 3.907, 8.483], [2.188, 4.078, 8.475], [-2.205, 3.99, 8.461], [-9.828, 8.045, 8.558], [-6.189, 7.994, 8.667], [-0.01, 3.956, 9.13], [-3.911, 8.011, 9.091], [-10.363, 8.153, 10.83], [-6.612, 8.486, 11.023], [-3.599, 5.398, 11.24], [-0.281, 2.131, 11.177], [-8.883, 10.596, 11.171], [-0.063, 6.023, 11.214], [-7.671, 5.388, 11.277], [-1.81, 5.66, 13.041], [3.501, 4.298, 13.069], [1.475, 2.384, 13.056], [-5.236, 8.978, 13.166], [-7.869, 9.622, 13.171], [-9.92, 7.632, 13.21], [-7.24, 6.961, 13.288], [-3.899, 3.673, 13.084], [-2.583, 8.327, 13.247], [0.819, 5.034, 13.269], [-4.595, 6.294, 13.251], [-1.166, 3.026, 13.269], [1.962, 3.848, 15.358], [-1.41, 7.161, 15.353], [-7.441, 11.197, 15.396], [-0.061, 1.834, 15.395], [-6.09, 5.852, 15.422], [-3.407, 5.182, 15.408], [-8.761, 6.503, 15.41], [-0.746, 4.527, 15.41], [-6.756, 8.519, 15.42], [-9.435, 9.183, 15.287], [-4.087, 7.838, 15.33], [-2.737, 2.532, 15.347], [-4.936, 4.704, 17.645], [0.39, 3.378, 17.662], [-6.297, 10.064, 17.667], [-7.629, 5.381, 17.642], [-2.279, 4.05, 17.647], [-8.964, 10.715, 17.633], [-5.622, 7.385, 17.64], [-0.26, 6.06, 17.646], [-10.962, 8.722, 17.629], [-2.932, 6.724, 17.622], [-1.611, 1.366, 17.63], [-8.295, 8.054, 17.635], [-1.812, 5.59, 19.875], [3.512, 4.245, 19.858], [-7.151, 6.911, 19.828], [-4.478, 6.261, 19.837], [0.863, 4.908, 19.877], [-9.823, 7.591, 19.872], [-2.483, 8.254, 19.85], [-1.152, 2.896, 19.887], [-7.833, 9.586, 19.86], [-3.812, 3.594, 19.878], [1.518, 2.233, 19.883], [-5.152, 8.918, 19.871]]}}, {"contact_face": "(100)", "contact_strains_percent": [2.8, 2.8], "area_angstrom2": 80.3, "formula": "Ir55Nb15Se41Zn39", "electron_barrier_eV": 1.91, "hole_barrier_eV": 0.38, "interface_energy_J_per_m2": 1.75, "rough_electron_barriers_at_the_semiconductors_upper_and_lower_faces_from_the_field_in_its_middle_eV": [2.05, 1.77], "k_mesh": [4, 4, 1], "largest_force_eV_per_angstrom": 0.053, "relaxation_settled": true, "thickest_mixed_layer_angstrom": 0.0, "contact_atoms": 70, "contact_atoms_over_3.6_angstrom_from_the_semiconductors": 42, "structure_from_the_learned_potential": {"lattice_angstrom": [[4.007, 8.015, 0.0], [-8.015, 4.007, 0.0], [-1.646, 5.021, 36.481]], "species": ["Ir", "Ir", "Ir", "Ir", "Ir", "Nb", "Nb", "Nb", "Nb", "Nb", "Ir", "Ir", "Ir", "Ir", "Ir", "Ir", "Ir", "Ir", "Ir", "Ir", "Se", "Se", "Se", "Zn", "Zn", "Zn", "Zn", "Zn", "Se", "Se", "Se", "Se", "Se", "Zn", "Zn", "Zn", "Zn", "Zn", "Se", "Se", "Se", "Se", "Se", "Zn", "Zn", "Zn", "Zn", "Zn", "Se", "Se", "Se", "Se", "Se", "Zn", "Zn", "Zn", "Zn", "Zn", "Se", "Se", "Se", "Se", "Se", "Zn", "Zn", "Zn", "Zn", "Zn", "Se", "Se", "Se", "Se", "Se", "Zn", "Zn", "Zn", "Zn", "Zn", "Se", "Se", "Se", "Se", "Se", "Zn", "Zn", "Zn", "Zn", "Zn", "Se", "Se", "Se", "Se", "Se", "Zn", "Zn", "Zn", "Zn", "Se", "Se", "Se", "Ir", "Ir", "Ir", "Ir", "Ir", "Ir", "Ir", "Ir", "Ir", "Ir", "Nb", "Nb", "Nb", "Nb", "Nb", "Ir", "Ir", "Ir", "Ir", "Ir", "Ir", "Ir", "Ir", "Ir", "Ir", "Ir", "Ir", "Ir", "Ir", "Ir", "Nb", "Nb", "Nb", "Nb", "Nb", "Ir", "Ir", "Ir", "Ir", "Ir", "Ir", "Ir", "Ir", "Ir", "Ir", "Ir", "Ir", "Ir", "Ir", "Ir"], "cartesian_positions_angstrom": [[0.444, 2.776, -14.457], [-4.369, 9.163, -14.455], [1.23, 8.412, -14.431], [-1.951, 5.963, -14.422], [-5.141, 3.528, -14.428], [0.04, -0.035, -14.413], [0.846, 5.583, -14.402], [-4.766, 6.373, -14.403], [-2.373, 3.163, -14.372], [-1.555, 8.784, -14.37], [2.432, 6.788, -12.632], [-1.145, 1.56, -12.586], [-6.351, 5.153, -12.641], [-2.782, 10.379, -12.589], [-0.751, 4.369, -12.558], [-0.35, 7.178, -12.561], [2.05, 3.972, -12.592], [-3.956, 1.957, -12.46], [-3.18, 7.593, -12.554], [-3.561, 4.782, -12.558], [0.503, 2.667, -11.033], [-4.433, 9.258, -11.022], [-1.96, 5.986, -11.02], [-5.237, 3.63, -10.897], [1.342, 8.318, -10.832], [-2.466, 3.036, -10.69], [-1.486, 8.895, -10.714], [-6.072, 6.071, -8.79], [1.944, 7.781, -8.578], [-6.011, 8.284, -8.381], [-5.966, 3.809, -8.508], [-2.028, 3.981, -8.515], [-1.978, 8.077, -8.507], [3.862, 8.004, -7.163], [-0.053, 4.025, -7.076], [0.013, 8.018, -7.167], [-3.915, 3.949, -7.052], [-3.956, 8.098, -7.093], [0.006, 9.98, -5.639], [-4.002, 6.027, -5.692], [-4.0, 10.072, -5.646], [0.003, 1.973, -5.696], [-0.021, 6.029, -5.653], [2.004, 6.011, -4.25], [-2.004, 2.004, -4.25], [-2.004, 6.011, -4.25], [-2.004, 10.018, -4.25], [-6.011, 6.011, -4.25], [2.004, 8.014, -2.834], [-2.004, 4.007, -2.834], [-2.004, 8.014, -2.834], [-6.011, 4.007, -2.834], [-6.011, 8.014, -2.834], [-4.007, 8.014, -1.417], [0.0, 0.0, -1.417], [0.0, 4.007, -1.417], [0.0, 8.014, -1.417], [-4.007, 4.007, -1.417], [-4.007, 10.018, 0.0], [0.0, 2.004, 0.0], [0.0, 6.011, 0.0], [0.0, 10.018, 0.0], [-4.007, 6.011, 0.0], [-2.004, 6.011, 1.417], [-2.004, 10.018, 1.417], [-6.011, 6.011, 1.417], [2.004, 6.011, 1.417], [-2.004, 2.004, 1.417], [-2.004, 8.014, 2.834], [-6.011, 4.007, 2.834], [-6.011, 8.014, 2.834], [2.004, 8.014, 2.834], [-2.004, 4.007, 2.834], [0.0, 4.007, 4.25], [0.0, 8.014, 4.25], [-4.007, 4.007, 4.25], [-4.007, 8.014, 4.25], [0.0, 0.0, 4.25], [0.044, 6.018, 5.636], [-0.004, 10.009, 5.671], [-4.019, 6.03, 5.685], [-4.03, 9.996, 5.649], [-0.039, 2.008, 5.637], [-1.923, 6.133, 7.075], [-2.027, 9.951, 7.099], [-6.1, 6.122, 7.108], [-2.016, 1.982, 7.139], [2.0, 5.953, 7.168], [-6.203, 4.02, 8.354], [-1.721, 4.074, 8.414], [2.131, 7.954, 8.485], [-2.17, 8.015, 8.579], [-5.898, 8.028, 8.618], [-3.971, 4.23, 8.679], [1.424, 7.319, 10.676], [1.085, 4.507, 10.727], [-1.221, 7.75, 10.748], [-3.55, 10.891, 10.974], [-1.983, 2.239, 10.994], [-4.37, 5.462, 11.007], [0.009, 6.176, 12.487], [-0.79, 0.555, 12.498], [2.809, 5.765, 12.507], [0.396, 9.0, 12.52], [-6.01, 4.185, 12.524], [-3.224, 3.788, 12.532], [-0.389, 3.38, 12.554], [-2.366, 9.365, 12.557], [-5.634, 7.004, 12.563], [-2.794, 6.601, 12.567], [1.594, 7.364, 14.303], [-4.005, 8.186, 14.34], [-1.606, 4.983, 14.338], [0.8, 1.781, 14.34], [-4.817, 2.582, 14.347], [-3.603, 10.979, 14.384], [1.2, 4.586, 14.399], [-1.169, 7.76, 14.404], [-2.007, 2.154, 14.392], [-4.416, 5.388, 14.4], [-5.615, 6.99, 16.322], [0.008, 6.184, 16.337], [-2.398, 9.381, 16.317], [-0.804, 0.56, 16.309], [-3.208, 3.782, 16.311], [-2.8, 6.581, 16.323], [2.806, 5.789, 16.321], [0.418, 8.98, 16.322], [-6.013, 4.174, 16.306], [-0.409, 3.378, 16.315], [-4.005, 8.192, 18.211], [1.609, 7.388, 18.22], [-4.809, 2.579, 18.211], [0.795, 1.774, 18.206], [-1.603, 4.983, 18.216], [-4.413, 5.373, 18.215], [1.205, 4.58, 18.221], [-1.197, 7.782, 18.223], [-3.601, 10.986, 18.22], [-2.001, 2.179, 18.219], [-5.608, 6.984, 20.098], [0.007, 6.176, 20.121], [-2.404, 9.387, 20.119], [-0.796, 0.577, 20.123], [-3.214, 3.785, 20.117], [-2.811, 6.589, 20.115], [2.822, 5.776, 20.129], [0.402, 8.989, 20.122], [-6.021, 4.186, 20.123], [-0.389, 3.371, 20.118]]}, "structure_relaxed_in_r2scan": {"lattice_angstrom": [[4.007, 8.015, 0.0], [-8.015, 4.007, 0.0], [-1.647, 5.045, 36.47]], "species": ["Ir", "Ir", "Ir", "Ir", "Ir", "Nb", "Nb", "Nb", "Nb", "Nb", "Ir", "Ir", "Ir", "Ir", "Ir", "Ir", "Ir", "Ir", "Ir", "Ir", "Se", "Se", "Se", "Zn", "Zn", "Zn", "Zn", "Zn", "Se", "Se", "Se", "Se", "Se", "Zn", "Zn", "Zn", "Zn", "Zn", "Se", "Se", "Se", "Se", "Se", "Zn", "Zn", "Zn", "Zn", "Zn", "Se", "Se", "Se", "Se", "Se", "Zn", "Zn", "Zn", "Zn", "Zn", "Se", "Se", "Se", "Se", "Se", "Zn", "Zn", "Zn", "Zn", "Zn", "Se", "Se", "Se", "Se", "Se", "Zn", "Zn", "Zn", "Zn", "Zn", "Se", "Se", "Se", "Se", "Se", "Zn", "Zn", "Zn", "Zn", "Zn", "Se", "Se", "Se", "Se", "Se", "Zn", "Zn", "Zn", "Zn", "Se", "Se", "Se", "Ir", "Ir", "Ir", "Ir", "Ir", "Ir", "Ir", "Ir", "Ir", "Ir", "Nb", "Nb", "Nb", "Nb", "Nb", "Ir", "Ir", "Ir", "Ir", "Ir", "Ir", "Ir", "Ir", "Ir", "Ir", "Ir", "Ir", "Ir", "Ir", "Ir", "Nb", "Nb", "Nb", "Nb", "Nb", "Ir", "Ir", "Ir", "Ir", "Ir", "Ir", "Ir", "Ir", "Ir", "Ir", "Ir", "Ir", "Ir", "Ir", "Ir"], "cartesian_positions_angstrom": [[0.438, 2.753, -14.478], [-4.362, 9.132, -14.484], [1.235, 8.377, -14.429], [-1.956, 5.945, -14.453], [-5.144, 3.519, -14.421], [0.042, -0.067, -14.382], [0.852, 5.561, -14.394], [-4.767, 6.33, -14.393], [-2.373, 3.139, -14.357], [-1.544, 8.75, -14.361], [2.457, 6.734, -12.652], [-1.134, 1.55, -12.606], [-6.372, 5.153, -12.653], [-2.787, 10.333, -12.614], [-0.752, 4.35, -12.611], [-0.365, 7.144, -12.59], [2.05, 3.941, -12.64], [-3.953, 1.934, -12.515], [-3.172, 7.548, -12.608], [-3.549, 4.755, -12.586], [0.507, 2.661, -11.06], [-4.434, 9.232, -11.054], [-1.952, 5.946, -11.032], [-5.271, 3.626, -10.912], [1.371, 8.216, -10.862], [-2.532, 2.919, -10.605], [-1.424, 8.899, -10.68], [-6.069, 6.122, -8.72], [1.926, 7.99, -8.569], [-6.027, 8.354, -8.376], [-5.948, 3.843, -8.526], [-2.023, 3.991, -8.524], [-1.988, 8.07, -8.516], [3.885, 7.982, -7.164], [-0.049, 4.025, -7.054], [-0.018, 8.023, -7.137], [-3.908, 3.962, -7.039], [-3.974, 8.101, -7.081], [0.003, 9.993, -5.638], [-4.002, 6.033, -5.696], [-3.999, 10.074, -5.647], [0.003, 1.966, -5.704], [-0.022, 6.034, -5.654], [2.004, 6.011, -4.25], [-2.004, 2.004, -4.25], [-2.004, 6.011, -4.25], [-2.004, 10.018, -4.25], [-6.011, 6.011, -4.25], [2.004, 8.014, -2.834], [-2.004, 4.007, -2.834], [-2.004, 8.014, -2.834], [-6.011, 4.007, -2.834], [-6.011, 8.014, -2.834], [-4.007, 8.014, -1.417], [0.0, 0.0, -1.417], [0.0, 4.007, -1.417], [0.0, 8.014, -1.417], [-4.007, 4.007, -1.417], [-4.007, 10.018, 0.0], [0.0, 2.004, 0.0], [0.0, 6.011, 0.0], [0.0, 10.018, 0.0], [-4.007, 6.011, 0.0], [-2.004, 6.011, 1.417], [-2.004, 10.018, 1.417], [-6.011, 6.011, 1.417], [2.004, 6.011, 1.417], [-2.004, 2.004, 1.417], [-2.004, 8.014, 2.834], [-6.011, 4.007, 2.834], [-6.011, 8.014, 2.834], [2.004, 8.014, 2.834], [-2.004, 4.007, 2.834], [0.0, 4.007, 4.25], [0.0, 8.014, 4.25], [-4.007, 4.007, 4.25], [-4.007, 8.014, 4.25], [0.0, 0.0, 4.25], [0.047, 6.02, 5.638], [-0.003, 10.007, 5.676], [-4.013, 6.029, 5.681], [-4.029, 9.997, 5.644], [-0.032, 2.009, 5.641], [-1.93, 6.101, 7.051], [-2.035, 9.976, 7.073], [-6.079, 6.098, 7.084], [-2.011, 2.002, 7.12], [2.011, 5.979, 7.143], [-6.222, 4.021, 8.365], [-1.72, 4.069, 8.424], [2.145, 7.965, 8.493], [-2.152, 8.009, 8.548], [-5.917, 8.039, 8.599], [-3.977, 4.206, 8.64], [1.332, 7.296, 10.613], [1.157, 4.454, 10.753], [-1.335, 7.796, 10.768], [-3.554, 10.907, 11.017], [-1.972, 2.248, 11.036], [-4.375, 5.454, 11.046], [0.022, 6.19, 12.529], [-0.789, 0.574, 12.57], [2.812, 5.796, 12.557], [0.41, 8.984, 12.552], [-6.007, 4.177, 12.595], [-3.213, 3.779, 12.59], [-0.391, 3.374, 12.591], [-2.407, 9.387, 12.6], [-5.611, 6.978, 12.606], [-2.813, 6.588, 12.606], [1.583, 7.375, 14.322], [-4.005, 8.189, 14.337], [-1.585, 4.985, 14.329], [0.808, 1.789, 14.352], [-4.817, 2.563, 14.352], [-3.609, 10.996, 14.435], [1.196, 4.591, 14.401], [-1.178, 7.773, 14.407], [-2.008, 2.161, 14.425], [-4.413, 5.377, 14.445], [-5.614, 6.999, 16.331], [0.008, 6.184, 16.334], [-2.397, 9.375, 16.33], [-0.806, 0.557, 16.33], [-3.204, 3.784, 16.336], [-2.801, 6.582, 16.332], [2.8, 5.784, 16.337], [0.414, 8.984, 16.334], [-6.01, 4.176, 16.334], [-0.408, 3.381, 16.33], [-4.005, 8.183, 18.215], [1.609, 7.38, 18.222], [-4.809, 2.576, 18.216], [0.801, 1.777, 18.212], [-1.602, 4.983, 18.22], [-4.411, 5.382, 18.217], [1.202, 4.58, 18.22], [-1.201, 7.782, 18.222], [-3.604, 10.988, 18.218], [-2.0, 2.179, 18.22], [-5.614, 6.982, 20.104], [0.01, 6.172, 20.107], [-2.409, 9.383, 20.097], [-0.788, 0.582, 20.105], [-3.214, 3.785, 20.106], [-2.814, 6.589, 20.106], [2.813, 5.773, 20.111], [0.4, 8.986, 20.094], [-6.015, 4.182, 20.105], [-0.388, 3.374, 20.104]]}}], "notes_on_the_results": {"notes": ["in cells 1 and 2 the two interfaces together are rich in the semiconductor's anions, as the search could choose among a face's endings and add atoms; a real contact with fewer to draw on could have another barrier", "the search could add or remove atoms at the chemical potentials given, as if from a reservoir, and the interface energy includes what that gained; had the two crystals been their only source, with pure elements left over, the same cells would give 2.37 J/m², or less if those elements reacted in turn", "the calculated gap is 0.2 to 0.4 eV narrower than the measured one"]}, "run_times": ["structure search with the learned potential PET-MAD, 4 runs (120 to 155 atoms): 594 to 937 s each on 16 vCPUs (AMD EPYC).", "r²SCAN relaxation in our DFT code, 3 runs (121 to 155 atoms): 180 to 436 s each on 16 vCPUs (AMD EPYC).", "r²SCAN single point in our DFT code (121 atoms): 1,061 s on 16 vCPUs (AMD EPYC).", "r²SCAN single point in our DFT code, 2 runs (150 to 155 atoms): 176 to 319 s each on 60 vCPUs (AMD EPYC, Intel Xeon)."]}